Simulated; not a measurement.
{"formula": "C12H8CuN6O7", "space_group": "C2/c", "property": "effective masses", "method": {"name": "r²SCAN+rVV10 without spin–orbit coupling or phonons, as the bare bands' conductivity masses, averaged over each edge's carriers at 300 K", "program": "The DFT code and BoltzTraP2 26.3.1"}, "notes": ["A carrier's mass is the harmonic mean over directions.", "The distance to the next band is the least at one k-point, among the states within 0.1 eV of the edge.", "A density-of-states mass is that of one band with both spins which would hold as many carriers.", "The moments are held in their order, which a real crystal may have lost at 300 K. Another order, even of nearly the same energy, can halve or double a heavy mass.", "Values are capped at 50 mₑ. A heavier mass is only rough, and the interpolation's noise can make it far too light.", "Coordinates of k are in the reciprocal axes of the conventional cell.", "The remaining notes are on the crystal's structure and ground state.", "Without a U, the gap in r²SCAN+rVV10 of a compound with moments on an open d shell can be several times too narrow.", "r²SCAN+rVV10 can choose the wrong magnetic order, or give one to a crystal that really has none."], "caution": "Some of these results are doubtful; see the notes after them.", "structure": {"cell": {"a": 13.742, "b": 9.064, "c": 12.082, "beta": 112.01}, "sites": [["Cu", "4a", 0, 0, 0], ["C", "8f", 0.0273, 0.2372, 0.1795], ["C", "8f", 0.067, 0.2927, 0.0922], ["C", "8f", 0.1008, 0.2369, 0.9234], ["C", "8f", 0.1125, 0.4313, 0.1016], ["C", "8f", 0.1489, 0.3725, 0.928], ["C", "8f", 0.1552, 0.4709, 0.0185], ["O", "4e", 0, 0.3304, 0.25], ["O", "8f", 0.1427, 0.2177, 0.6881], ["O", "8f", 0.1456, 0.074, 0.5434], ["O", "8f", 0.2203, 0.2912, 0.3601], ["N", "8f", 0.0174, 0.0995, 0.2034], ["N", "8f", 0.0614, 0.1977, 0.0046], ["N", "8f", 0.19, 0.1699, 0.6268], ["H", "8f", 0.0939, 0.157, 0.8541], ["H", "8f", 0.1155, 0.5049, 0.1733], ["H", "8f", 0.1827, 0.3981, 0.8626], ["H", "8f", 0.1945, 0.4243, 0.524]], "relaxed_in": "r²SCAN+rVV10", "starting_structure": "a measured one from the Crystallography Open Database"}, "values": {"electron_mass_mₑ": "over 50", "electron_masses_by_direction_mₑ": {"at 12° from a": "over 50", "along b": "over 50", "at 12° from the normal to the ab plane": "over 50"}, "electron_density_of_states_mass_mₑ": 14, "effective_density_of_conduction_states_at_300_K_per_cm3": 1.4e+21, "conduction_bottom_at": "zone-boundary point k = (1, 0, 0)", "distance_to_the_next_conduction_band_of_its_spin_eV": 0.0, "distance_to_the_conduction_bottom_of_the_other_spin_eV": 0.61, "hole_mass_mₑ": "over 50", "hole_masses_by_direction_mₑ": {"along b": 32, "along a": "over 50", "normal to the ab plane": "over 50"}, "hole_density_of_states_mass_mₑ": 14, "effective_density_of_valence_states_at_300_K_per_cm3": 1.3e+21, "valence_top_at": "zone-boundary point k = (0.5, 0.5, 0)", "distance_to_the_next_valence_band_of_its_spin_eV": 0.0, "distance_to_the_valence_top_of_the_other_spin_eV": 0.22}, "ground_state": {"method": "r²SCAN+rVV10", "program": "dft", "energy_above_hull_meV_per_atom": 479, "magnetic_order": "ferromagnetic", "kind_of_order_is_decided_in_this_method": false}, "notes_on_the_results": {"notes": ["Electrons, whose edge lies at the zone-boundary point k = (1, 0, 0): 95 mₑ at 12° from a, 230 along b and 290 at 12° from the normal to the ab plane, with a harmonic mean of 160. Their density-of-states mass, that of one band with both spins which would hold as many carriers as all their valleys do, is 14.3 mₑ. At the edge's own wavevector, the next band of its spin lies 0.02 eV higher. Among the states within 0.1 eV of the edge, that vertical distance falls to zero. The other spin's edge lies about 0.61 eV higher.", "Holes, whose edge lies at the zone-boundary point k = (0.5, 0.5, 0): 32.0 mₑ along b, 66 along a and 660 normal to the ab plane, with a harmonic mean of 63. Their density-of-states mass, that of one band with both spins which would hold as many carriers as all their valleys do, is 13.9 mₑ. At the edge's own wavevector, the next band of its spin lies 0.03 eV lower. Among the states within 0.1 eV of the edge, that vertical distance falls to zero. The other spin's edge lies about 0.22 eV lower.", "HSE06 puts the valence top near k = (0, 0.4, 0), so the holes' masses may differ from these.", "HSE06 puts the conduction bottom in the other spin, so the electrons' masses may differ from these.", "The gap of these bands, 1.73 eV, is well under HSE06's, 3.83, but HSE06 can overstate the gaps of such compounds, so either may be the nearer.", "A check of the slopes at some points suggests that the interpolation makes the electrons about 9% too heavy.", "A check of the slopes at some points suggests that the interpolation makes the holes about 8% too heavy.", "The remaining notes are on the crystal's structure and ground state.", "The magnetic order is undecided, since the lowest states are too close to rank with confidence."], "on_the_method": {"known_error": "We have no test on magnets or on bands as narrow as its electrons' and holes', whose masses depend strongly on the functional, and whose real carriers often hop as small polarons."}}, "run_times": {"this_property": ["r²SCAN+rVV10 single point with band energies, 5 runs (68 atoms, 63 k-points, spin-polarised): from 36 s (bands at 2 k-points) to 4.5 min (bands at 320 k-points) on 16 vCPUs (AMD EPYC), summing to 12 min.", "BoltzTraP2, band interpolation and Boltzmann transport (68 atoms, 6 bands, 39 irreducible k-points): 3 s on 4 vCPUs (AMD EPYC).", "Together these used 3.1 vCPU-hours."]}}